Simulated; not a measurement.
{"formula": "La6Si2Bi", "space_group": "Immm", "property": "electric field gradients and quadrupole couplings", "method": {"name": "r²SCAN", "program": "dft", "known_error": "These runs use the DFT code's usual PAW data, as the ground state did."}, "notes": ["Spin–orbit coupling is left out, which can move the gradients at and beside Bi. In our tests it moved some heavy elements' by next to nothing, and Bi's in Bi₂Se₃ by over half.", "The gradients are those of the magnetic state, whose order, uneven filling of the orbitals or slight distortion can give a site a gradient or an asymmetry that the structure's symmetry forbids. Where it makes a site's atoms differ, the largest is given. An NQR line leaves out the hyperfine field of that order, which would split it."], "caution": "Some of these results are doubtful; see the notes after them.", "structure": {"cell": {"a": 9.891, "b": 10.285, "c": 11.105}, "sites": [["La", "8l", 0, 0.2888, 0.2387], ["La", "8m", 0.2071, 0, 0.1834], ["La", "8n", 0.2799, 0.3059, 0], ["Si", "4g", 0, 0.1177, 0], ["Si", "4i", 0, 0, 0.3909], ["Bi", "2b", 0, 0.5, 0.5], ["Bi", "2d", 0.5, 0, 0.5]], "relaxed_in": "r²SCAN", "starting_structure": "a calculated one from the Alexandria database"}, "values": {"sites": {"La1": {"Vzz_1e21_V_per_m2": 10.4, "asymmetry": 0.19, "isotope": "139La", "quadrupole_coupling_size_MHz": 51.6, "highest_NQR_line_MHz": 11.0}, "La2": {"Vzz_1e21_V_per_m2": 10.4, "asymmetry": 0.83, "isotope": "139La", "quadrupole_coupling_size_MHz": 51.8, "highest_NQR_line_MHz": 10.3}, "La3": {"Vzz_1e21_V_per_m2": -12.8, "asymmetry": 0.13, "isotope": "139La", "quadrupole_coupling_size_MHz": 63.9, "highest_NQR_line_MHz": 13.7}, "Si1": {"Vzz_1e21_V_per_m2": 2.32, "asymmetry": 0.24}, "Si2": {"Vzz_1e21_V_per_m2": -1.83, "asymmetry": 0.73}, "Bi1": {"Vzz_1e21_V_per_m2": 18.4, "asymmetry": 0.01, "Vzz_axis": "along b", "isotope": "209Bi", "quadrupole_coupling_size_MHz": 188, "highest_NQR_line_MHz": 31.3}, "Bi2": {"Vzz_1e21_V_per_m2": -17.4, "asymmetry": 0.73, "Vzz_axis": "along b", "isotope": "209Bi", "quadrupole_coupling_size_MHz": 177, "highest_NQR_line_MHz": 28.3}}}, "ground_state": {"method": "r²SCAN", "program": "dft", "energy_above_hull_meV_per_atom": 47, "magnetic_order": "ferromagnetic", "kind_of_order_is_decided_in_this_method": false}, "notes_on_the_results": {"notes": ["The gradients are for atoms at rest. Vzz is the tensor's principal value of largest size. A coupling is the size of eQVzz/h, for the isotope's tabulated quadrupole moment Q (Stone, IAEA, INDC(NDS)-0833, 2021, and for Bi arXiv:2503.19488). A site's number counts its element's sites in the structure's order.", "By Löwdin's projections in the DFT code, Bi1's p orbital along the axis of Vzz holds 1.22 electrons, and the two across it 1.26 each on average; Bi2's p orbital along the axis of Vzz holds 1.22 electrons, and the two across it 1.22 each on average. These counts move charge from anions to cations, so they compare only between sites with like neighbours, and to about 0.03 electron. In our tests an imbalance of under 0.2 electron followed the gradient poorly.", "At La1, La2, La3, Si1 and Si2, a coarser mesh of k-points may change the gradient by up to a quarter, or by 0.04 × 10²¹ V/m² where it is small.", "Where the asymmetry is near 1, Vzz's sign and axis say little.", "The remaining notes are on the crystal's structure and ground state.", "The magnetic order is undecided, since the lowest states are too close to rank with confidence. DFT often gives a metal weak moments that the real one lacks, so this one's may not be real."]}, "run_times": {"this_property": ["r²SCAN single point with electric field gradients (18 atoms, 7×7×7 k-mesh, spin-polarised): 6.6 min on 16 vCPUs (Intel Xeon).", "r²SCAN single point with electric field gradients on a coarser k-mesh as a check (18 atoms, 192 k-points, spin-polarised): 2.4 min on 16 vCPUs (Intel Xeon).", "r²SCAN single point, 2 runs (18 atoms, 192 k-points, spin-polarised): 1.8 to 3.4 min each on 16 vCPUs (AMD EPYC).", "Together these used 3.8 vCPU-hours."]}}